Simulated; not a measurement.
{"formula": "Ni15RhAl4", "space_group": "P4/mmm", "property": "magnetocrystalline anisotropy and orbital moments", "method": {"name": "r²SCAN with spin–orbit coupling, in the projected form, by second variation, summed by tetrahedra, without the spins' canting", "program": "dft", "known_error": "On 20 ferromagnetic metals in our tests, given their measured structures and orders, it had the measured easy direction for 16 and the anisotropy constant within a factor of two for 10, but another order can reverse its sign. r²SCAN has no unique form for spins that can tilt. On 60 random magnets with small cells, in the DFT code but with smearing, older PAW data and coarser k-meshes, the spin–orbit part in its multicollinear form, which we trust less, differed from the projected form's by a median of 21%, and had the other sign for 6."}, "notes": ["The anisotropy is for 0 K, and includes the dipolar energy. We haven't tested the orbital moments against measurements.", "An element's sites are numbered as they come in the structure.", "The remaining notes are on the crystal's structure and ground state.", "r²SCAN can give a metal moments that are too large, or that the real one lacks, and can choose the wrong order."], "caution": "Some of these results are doubtful; see the notes after them.", "structure": {"cell": {"a": 3.542, "c": 17.67}, "sites": [["Ni", "1a", 0, 0, 0], ["Ni", "2e", 0, 0.5, 0.5], ["Ni", "2g", 0, 0, 0.2018], ["Ni", "2g", 0, 0, 0.4005], ["Ni", "4i", 0, 0.5, 0.1022], ["Ni", "4i", 0, 0.5, 0.3015], ["Rh", "1c", 0.5, 0.5, 0], ["Al", "2h", 0.5, 0.5, 0.2035], ["Al", "2h", 0.5, 0.5, 0.4012]], "relaxed_in": "r²SCAN", "starting_structure": "a calculated one from the Alexandria database"}, "values": {"anisotropy_constant_MJ_per_m3": -0.071, "anisotropy_energy_meV_per_magnetic_atom": -0.016, "easy_plane_at_right_angles_to": "c", "direction_is_clear_of_the_k_point_error": true, "field_that_turns_it_out_of_the_plane_T": 0.48, "spin_magnetisation_T": 0.38, "orbital_moments_μB": {"spins along c": {"Ni1": 0.059, "Ni2": 0.021, "Ni3": 0.019, "Ni4": 0.018, "Ni5": 0.042, "Ni6": 0.019, "Rh": 0.061}, "spins along a": {"Ni1": 0.057, "Ni2": 0.019, "Ni3": 0.026, "Ni4": 0.023, "Ni5": 0.037, "Ni6": 0.018, "Rh": 0.077}}}, "ground_state": {"method": "r²SCAN", "program": "dft", "energy_above_hull_meV_per_atom": 42, "magnetic_order": "ferromagnetic"}, "notes_on_the_results": {"notes": ["Spin–orbit coupling is added to the collinear state by second variation. In r²SCAN the spin moments within atomic spheres are Ni1 0.83, Ni2 0.36, Ni3 0.42, Ni4 0.38, Ni5 0.68, Ni6 0.35, Rh 0.93, Al1 −0.04, Al2 −0.04 μB. The magnetic atoms are taken to be those of Ni1, Ni5 and Rh.", "The spins lie in the plane at right angles to c. Along c they cost 0.0164 meV per magnetic atom more, so K = −0.071 MJ/m³, to within about 0.033 from the k-points and how they are summed.", "In meV per magnetic atom, the energy along a less that along c is made of −0.0276 from spin–orbit coupling in second variation with smearing, +0.0154 from removing the smearing and −0.0042 from the dipolar fields between the atoms (without a sample's shape). Half the change in each element's spin–orbit energy is Ni +0.0626, Rh −0.0892, Al −0.0003. That splits what two elements cause together equally between them, and would add up to the first part if second order were exact. The shares leave out what removing the smearing adds, so they are at best a rough guide to which element causes the anisotropy.", "Orbital moments are means over a site's atoms, projected on orthogonalised (Löwdin) atomic orbitals, in second variation, and positive where parallel to the atom's spin.", "As a magnet it has no easy axis, and so no magnetic hardness.", "The elements' parts nearly cancel, so second variation may be far off a self-consistent result.", "The dipolar part is summed over the spin density of the run without spin–orbit coupling. It leaves out each atom's field on itself, taking an atom to be all the points that lie nearest to it.", "In its projected form, r²SCAN sees the spin density only along the direction that is being tested, so a tilt of the spins away from that direction has no exchange field. Symmetry lets the spins cant when they lie along some of these directions. The projected form leaves out the energy of that canting, which can exceed the whole anisotropy, and reverse its sign.", "The finest k-mesh has 2,904 points. The directions' energies are summed on it by tetrahedra, which have no smearing but converge more slowly with the k-mesh. The density, the spin and orbital moments and the elements' shares have a Gaussian smearing of 0.1 eV. The PAW data and the cutoff, of 528 eV, are the defaults of the DFT code.", "The remaining notes are on the crystal's structure and ground state.", "The ground state leaves out spin–orbit coupling, which is strong on Rh, and can change or remove the moments, and with them the order and any gap."]}, "run_times": {"this_property": ["r²SCAN single point (20 atoms, 363 k-points, spin-polarised): 63 s on 8 vCPUs (Intel Xeon).", "NumPy and SciPy, dipolar sum over the spin density: 11 s on 8 vCPUs (Intel Xeon).", "r²SCAN single point with force-theorem magnetic anisotropy, continued from the converged state (20 atoms, 363 k-points, 2,904-point k-mesh for the non-self-consistent bands, spin-polarised): 15 min on 8 vCPUs (Intel Xeon).", "Together these used 2.1 vCPU-hours."]}}